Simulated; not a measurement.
{"formula": "RbCoF3", "space_group": "Pm-3m", "property": "the optical frequencies, with the atoms that move in each", "method": {"name": "lattice dynamics at Γ, starting from the crystal as relaxed in r²SCAN+rVV10", "program": "our DFT code", "run_in": "r²SCAN+rVV10", "as_run": ["Our DFT code calculated the vibrations at Γ from displacements in r²SCAN+rVV10, for the relaxed crystal, in its magnetic order and averaged over that order's domains."], "in_general": "The harmonic frequencies at the zone centre of the primitive cell are calculated in the ground state's own method and magnetic order, for a metal or an insulator. They leave out the longitudinal shift, anharmonicity and the rest of the zone, so they can't show that a crystal is stable. Against 15 or more crystals' measurements, r²SCAN's and HSE06's highest frequency was typically 2 or 3% off, more if soft. Our DFT code gives the force constants, or VASP the forces on displaced atoms, from which our own scripts take them. The scripts impose the crystal's symmetry and the acoustic sum rule, and find the modes."}, "notes": ["Our DFT code calculated the vibrations at Γ from displacements in r²SCAN+rVV10, for the relaxed crystal, in its magnetic order and averaged over that order's domains."], "values": {"lowest_optical_vibration_at_Γ_in_cm⁻¹": 130, "highest_vibration_at_Γ_without_the_longitudinal_shift_in_cm⁻¹": 403}, "structure": {"cell": {"a": 4.089}, "sites": [["Rb", "1a", 0, 0, 0], ["Co", "1b", 0.5, 0.5, 0.5], ["F", "3c", 0, 0.5, 0.5]], "relaxed_in": "r²SCAN+rVV10", "starting_structure": "a calculated one from the Materials Cloud three-dimensional crystals database, as copied in the data set Massive Atomic Diversity"}, "notes_on_the_results": {"notes": ["Optical vibrations at Γ in cm⁻¹, each with the element that has the largest share of its kinetic energy: 130 (×3, 56% Rb), 200 (×3, 100% F), 232 (×3, 73% F), 403 (×3, 85% F). In a polar crystal these are the transverse frequencies.", "Each element's frequency in cm⁻¹, if one of its atoms moved in every primitive cell, all in step, with the other atoms held, as a root mean square over sites and directions: Rb 102, Co 207 and F 271. The root mean square of all the frequencies at Γ, with the three acoustic ones as zero, is 234 cm⁻¹."]}, "run_times": {"this_calculation": ["Our DFT code, r²SCAN+rVV10 finite-difference Γ-point phonons with their ground state (10 atoms, 5×5×5 k-mesh, spin-polarised): 4.2 min on 16 vCPUs (AMD EPYC)."]}}